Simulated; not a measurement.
{"formula": "Y2Au3Sn", "space_group": "Pmm2", "property": "Mössbauer parameters", "of": {"nucleus": "119Sn"}, "method": {"name": "r²SCAN", "program": "dft", "known_error": "In our tests its isomer shifts missed 27 measured ones by 0.12 mm/s on average, and its splittings were typically a quarter off, and too large for tin(II)."}, "notes": ["The parameters are for atoms at rest. Velocities are for the γ ray of 23.87 keV. The splitting has the sign of eQVzz, for the excited level's tabulated quadrupole moment Q of −132 mb (Stone, IAEA, INDC(NDS)-0833, 2021).", "The isomer shift is against CaSnO₃ or SnO₂, from the density at the nucleus by a straight line that is fitted to the measured shifts of 27 sites. How well it ranks similar crystals hasn't been tested.", "Spin–orbit coupling is left out, which can move the gradients at and beside Au and Sn. In our tests it moved some heavy elements' by next to nothing, and Bi's in Bi₂Se₃ by over half."], "values": {"sites": {"Sn": {"isomer_shift_mm_per_s": 1.76, "quadrupole_splitting_mm_per_s": -1.26, "Vzz_1e21_V_per_m2": 14.9, "asymmetry": 0.3, "Vzz_axis": "along a"}}}, "structure": {"cell": {"a": 3.519, "b": 4.631, "c": 8.266}, "sites": [["Y", "1a", 0, 0, 0], ["Y", "1b", 0, 0.5, 0.4538], ["Au", "1c", 0.5, 0, 0.3114], ["Au", "1c", 0.5, 0, 0.6398], ["Au", "1d", 0.5, 0.5, 0.1353], ["Sn", "1d", 0.5, 0.5, 0.8043]], "relaxed_in": "r²SCAN", "starting_structure": "a guess, made by putting other elements into a known structure and scaling its cell"}, "ground_state": {"method": "r²SCAN", "program": "dft", "energy_above_hull_meV_per_atom": 88, "magnetic_order": "none"}, "notes_on_the_results": {"notes": ["By Löwdin's projections, Sn's valence shell holds 1.45 s and 3.24 p electrons, of which the p orbital along the axis of Vzz holds 0.95 electrons, and the two across it 1.14 each on average. These counts move charge from anions to cations, so they compare only between sites with like neighbours, and to about 0.03 electron. In our tests an imbalance of under 0.2 electron followed the gradient poorly. In a few test crystals an s electron was worth about +3.6 mm/s of shift, and a p electron −0.4."]}, "run_times": {"this_property": ["r²SCAN single point with electric field gradients (6 atoms, 2,856 k-points): 26 s on 16 vCPUs (AMD EPYC).", "r²SCAN single point with electric field gradients (6 atoms, 1,400 k-points): 61 s on 4 vCPUs (AMD EPYC).", "r²SCAN single point (6 atoms, 630 k-points): 44 s on 4 vCPUs (AMD EPYC).", "Together these used 14 vCPU-minutes."]}}